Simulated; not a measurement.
{"formula": "GdY3(PO4)4", "space_group": "Cm", "property": "band gap and magnetic moments under pressure", "method": {"name": "r²SCAN, from cells of slightly less and more volume with the shape and atoms relaxed, at 0 K", "program": "dft", "known_error": "In our tests of r²SCAN on nine mostly stiff crystals without moments, the gap's dE/d ln V was on average 1.0 eV from the measured one and its dE/dP 7 meV per GPa, though a soft crystal's error per GPa can be many times that, and those tests say nothing of a magnet's slopes."}, "notes": ["The remaining notes are on the crystal's structure and ground state.", "The gap in r²SCAN is typically 20 to 30% too narrow, by our tests.", "r²SCAN can choose the wrong magnetic order, or give one to a crystal that really has none."], "caution": "The crystal's structure or ground state is in some doubt; see the notes after the results.", "values": {"gap_slope_with_pressure_meV_per_GPa": 50.8, "gap_slope_with_log_volume_eV": -7.29, "least_direct_gap_slope_with_log_volume_eV": null, "log_moment_slope_with_log_volume": 0.01, "hydrostatic_bulk_modulus_GPa": 144}, "structure": {"cell": {"a": 9.192, "b": 6.925, "c": 9.192, "beta": 97.77}, "sites": [["Gd", "2a", -0.0001, 0, 0], ["Y", "2a", 0.1247, 0, 0.6245], ["Y", "2a", 0.4999, 0, 0.5002], ["Y", "2a", 0.6251, 0, 0.1257], ["P", "2a", 0.2513, 0, 0.2512], ["P", "2a", 0.3756, 0, 0.8737], ["P", "2a", 0.7485, 0, 0.749], ["P", "2a", 0.8742, 0, 0.3764], ["O", "2a", 0.2091, 0, 0.8808], ["O", "2a", 0.2433, 0, 0.4176], ["O", "2a", 0.383, 0, 0.7073], ["O", "2a", 0.4179, 0, 0.2433], ["O", "2a", 0.7077, 0, 0.3839], ["O", "2a", 0.7399, 0, 0.9154], ["O", "2a", 0.8813, 0, 0.2098], ["O", "2a", 0.9148, 0, 0.7402], ["O", "4b", 0.1692, 0.3255, 0.6698], ["O", "4b", 0.1726, 0.1751, 0.1724], ["O", "4b", 0.4548, 0.1733, 0.9541], ["O", "4b", 0.4542, 0.3258, 0.4552]], "relaxed_in": "r²SCAN", "starting_structure": "a guess, made by putting other elements into another crystal's structure, and relaxing or resizing it with learned potentials"}, "ground_state": {"method": "r²SCAN", "program": "dft", "energy_above_hull_meV_per_atom": 1, "band_gap_eV": 5.2, "magnetic_order": "ferromagnetic", "kind_of_order_is_decided_in_this_method": false}, "notes_on_the_results": {"notes": ["With 2% less and more volume (steps of 0.02 in ln V), and the shape and atoms relaxed, in the same magnetic order, the pressure changes by +3.05 and −2.69 GPa, which is a bulk modulus of 144 GPa. Each 1% of volume changes a by 0.31%, b by 0.42% and c by 0.30%, and the angles too.", "The r²SCAN gap changes by +146 meV when squeezed and by −145 meV when stretched, so dE/d ln V is −7.29 eV and dE/dP is 50.8 meV per GPa.", "The least direct gap is given no slope, since the cell folds the bands of a smaller one.", "The integral of the spin density's size, which is 0.29 μB per atom, changes by −0.02% when squeezed and by +0.02% when stretched, so d ln m/d ln V is 0.01. The net moment doesn't change.", "The remaining notes are on the crystal's structure and ground state.", "The magnetic order is undecided, since the lowest states are too close to rank with confidence."]}, "run_times": {"this_property": ["r²SCAN relaxation in a fixed cell, 7 runs (24 atoms, 128 k-points, spin-polarised): from 50 s (3 steps) to 1.9 min (5 steps) on 16 vCPUs (Intel Xeon), summing to 10 min.", "r²SCAN single point with band energies, 3 runs (24 atoms, 128 k-points, bands at 59 k-points, spin-polarised): 61 to 97 s each on 16 vCPUs (Intel Xeon), summing to 3.8 min.", "Together these used 3.7 vCPU-hours."]}}